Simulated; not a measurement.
{"formula": "CuAuTe2Se2", "space_group": "P2/c", "property": "electric field gradients and quadrupole couplings", "method": {"name": "r²SCAN", "program": "dft", "known_error": "These runs use's own PAW data, which differ from the ground state's."}, "notes": ["The gradients are for atoms at rest. Vzz is the tensor's principal value of largest size. A coupling is the size of eQVzz/h, for the isotope's tabulated quadrupole moment Q (Stone, IAEA, INDC(NDS)-0833, 2021).", "Spin–orbit coupling is left out, which can move the gradients at and beside Au and Te. In our tests it moved some heavy elements' by next to nothing, and Bi's in Bi₂Se₃ by over half.", "The remaining notes are on the crystal's structure and ground state.", "r²SCAN puts Cu's and Ag's filled d levels too high, so such a compound's gap is typically 0.6 to 1.1 eV too narrow, and can close."], "caution": "Some of these results are doubtful; see the notes after them.", "values": {"sites": {"Cu": {"Vzz_1e21_V_per_m2": -1.24, "asymmetry": 0.58, "isotope": "63Cu", "quadrupole_coupling_size_MHz": 6.58, "highest_NQR_line_MHz": 3.47}, "Au": {"Vzz_1e21_V_per_m2": 21.7, "asymmetry": 0.3, "Vzz_axis": "at 90° to its shortest bond (to Se)", "isotope": "197Au", "quadrupole_coupling_size_MHz": 287, "highest_NQR_line_MHz": 145}, "Te": {"Vzz_1e21_V_per_m2": 59.4, "asymmetry": 0.93}, "Se": {"Vzz_1e21_V_per_m2": -34.3, "asymmetry": 0.55}}}, "structure": {"cell": {"a": 8.359, "b": 4.434, "c": 9.722, "beta": 124.1}, "sites": [["Cu", "2e", 0, -0.0189, 0.25], ["Au", "2b", 0.5, 0.5, 0], ["Te", "4g", 0.1876, 0.4214, 0.6905], ["Se", "4g", 0.2888, 0.1141, 0.521]], "relaxed_in": "r²SCAN", "starting_structure": "a calculated one, made by putting other elements into a structure from the Materials Project or the Crystallography Open Database and relaxing it with the learned potential PET-OMat"}, "ground_state": {"method": "r²SCAN", "program": "dft", "energy_above_hull_meV_per_atom": 51, "magnetic_order": "none"}, "notes_on_the_results": {"notes": ["By Löwdin's projections in the DFT code, Au's d orbitals hold 9.55 electrons, and dxy + dx²−y² − (dxz + dyz)/2 − dz² is −0.29, with z along the axis of Vzz. These counts move charge from anions to cations, so they compare only between sites with like neighbours, and to about 0.03 electron. A positive imbalance makes Vzz more positive, but uneven p orbitals, which aren't counted, often outweigh it.", "The gradient at Au is less sure than the known error says. Those of linear gold(I) were 11 to 38% too small, and those of square-planar gold(III) up to 1.9 mm/s off, most of all where the measured one is near zero.", "At Cu, Te and Se, a coarser mesh of k-points may change the gradient by up to a quarter, or by 0.04 × 10²¹ V/m² where it is small.", "Where the asymmetry is near 1, Vzz's sign and axis say little."]}, "run_times": {"this_property": ["r²SCAN single point with electric field gradients (12 atoms, 616 k-points): 3.5 min on 16 vCPUs (Intel Xeon).", "r²SCAN single point with electric field gradients on a coarser k-mesh as a check (12 atoms, 300 k-points): 85 s on 4 vCPUs (Intel Xeon).", "r²SCAN single point (12 atoms, 300 k-points): 51 s on 16 vCPUs (AMD EPYC).", "Together these used 75 vCPU-minutes."]}}